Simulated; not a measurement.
{"formula": "CuAuS4", "space_group": "P2/c", "property": "lattice thermal conductivity", "of": {"temperature_K": 300}, "method": {"name": "the phonons' Boltzmann equation with three-phonon, four-phonon and isotope scattering, and wave-like tunnelling between branches, on forces from r²SCAN", "program": "The DFT code, phono3py 4.13 and FourPhonon 1.3, with our own scripts for the force constants", "known_error": "In our test of r²SCAN near 300 K on 44 crystals that are bonded in three dimensions, it lay typically 13% above single crystals' measured values and 50% above polycrystals', and one in ten was off by a factor of 2."}, "notes": ["Cu and Au are ordered here on sites with like surroundings, over which a real sample may mix them at random. The conductivity is the ordered model's. Scattering by disorder is left out, so the disordered alloy's may be several times lower, above all where it mixes unlike masses.", "The conductivity is a mean over directions, for the perfect lattice as it is at 0 K, whether or not that survives to this temperature.", "The force constants were fitted to the forces in 118 randomly displaced supercells, without the long-range forces of Born charges, for which the crystal's gap in r²SCAN is too narrow.", "The strongest bonds set the cubic forces' share, which says little of a loosely held atom.", "The carriers' medians are weighted by the heat that each mode carries, and that of the free path needn't be the product of the other two. These medians follow whichever modes still carry the heat, so more scattering can raise them.", "Branches are counted from the lowest at each wavevector.", "The phonons' mesh has 735 wavevectors, and a listed mode's share of the heat is that of all its equivalent wavevectors together. The modes nearest Γ also stand for the longer waves that the mesh misses, so their shares, and those of the lowest frequencies, depend on the mesh.", "Tunnelling between branches is in the conductivity, and is left out of the shares of the heat and of the medians.", "An element's sites are numbered in the order in which the structure lists them.", "Wavevectors q are in the reciprocal axes of the conventional cell.", "The values leave out spin–orbit coupling.", "The remaining notes are on the crystal's structure and ground state.", "r²SCAN puts Cu's and Ag's filled d levels too high, so such a compound's gap is typically 0.6 to 1.1 eV too narrow, and can close."], "values": {"conductivity_W_per_m_K": 6.8, "conductivity_by_axis_W_per_m_K": {"a": 7.9, "b": 4.5, "c": 8.2}, "principal_conductivities_W_per_m_K": [4.5, 7.6, 8.2], "isotopically_pure_conductivity_W_per_m_K": 6.8, "conductivity_in_100_nm_grains_W_per_m_K": 3.4, "conductivity_by_axis_within_one_100_nm_grain_W_per_m_K": {"a": 4.1, "b": 2.0, "c": 4.2}, "frequency_below_which_heat_is_carried_in_100_nm_grains_cm-1": {"50%": 52, "90%": 89}, "percent_of_heat_by_the_lowest_three_branches_in_100_nm_grains": 73, "lattice_thermal_diffusivity_mm2_per_s": 3.5, "isochoric_heat_capacity_MJ_per_m3_K": 1.95, "heat_carriers": {"median_free_path_nm": 91, "median_speed_km_per_s": 2.2, "median_lifetime_ps": 37, "percent_of_heat_capacity_that_carries_half_the_heat": 0.75}, "frequency_below_which_heat_is_carried_cm-1": {"50%": 40, "90%": 75}, "percent_of_heat_by_frequency_cm-1": {"0 to 20": 17, "20 to 30": 9, "30 to 40": 24, "40 to 50": 15, "50 to 60": 14, "60 to 70": 8, "70 to 80": 5, "80 to 90": 3, "over 90": 5}, "percent_of_heat_by_branch": {"1": 29, "2": 27, "3": 29, "4": 5, "5": 3, "6": 2, "7 to 36": 5}, "modes_that_carry_the_most_heat": [{"branch": 3, "at": "q = (0, 1/15, 0)", "equivalent_wavevectors": 2, "frequency_cm-1": 15, "speed_km_per_s": 2.9, "lifetime_ps": 380, "percent_of_heat": 3.5}, {"branch": 3, "at": "q = (1/7, 0, −1/7)", "equivalent_wavevectors": 2, "frequency_cm-1": 32, "speed_km_per_s": 4.6, "lifetime_ps": 75, "percent_of_heat": 2.3}, {"branch": 3, "at": "q = (1/7, 1/15, −1/7)", "equivalent_wavevectors": 4, "frequency_cm-1": 37, "speed_km_per_s": 4.2, "lifetime_ps": 55, "percent_of_heat": 2.3}, {"branch": 2, "at": "q = (1/7, 0, −1/7)", "equivalent_wavevectors": 2, "frequency_cm-1": 17, "speed_km_per_s": 2.5, "lifetime_ps": 240, "percent_of_heat": 2.2}, {"branch": 3, "at": "q = (1/7, 1/15, 0)", "equivalent_wavevectors": 4, "frequency_cm-1": 39, "speed_km_per_s": 4.2, "lifetime_ps": 51, "percent_of_heat": 2.2}, {"branch": 2, "at": "q = (0, 0, 1/7)", "equivalent_wavevectors": 2, "frequency_cm-1": 18, "speed_km_per_s": 3.0, "lifetime_ps": 170, "percent_of_heat": 2.1}, {"branch": 3, "at": "q = (1/7, 0, 0)", "equivalent_wavevectors": 2, "frequency_cm-1": 35, "speed_km_per_s": 4.6, "lifetime_ps": 63, "percent_of_heat": 2.0}, {"branch": 1, "at": "q = (0, 1/15, 0)", "equivalent_wavevectors": 2, "frequency_cm-1": 12, "speed_km_per_s": 2.3, "lifetime_ps": 300, "percent_of_heat": 1.8}], "heat_capacity_weighted_anharmonic_linewidth_percent_of_frequency": 2.2, "cubic_forces_at_classical_thermal_displacements_percent_of_harmonic": 18, "four_phonon_percent_of_heat_carrying_phonons_scattering": 7, "tunnelling_percent_of_conductivity": 2}, "structure": {"cell": {"a": 7.634, "b": 4.256, "c": 8.41, "beta": 123.22}, "sites": [["Cu", "2e", 0, 0.0489, 0.25], ["Au", "2b", 0.5, 0.5, 0], ["S", "4g", 0.1952, 0.3904, 0.1919], ["S", "4g", 0.2803, 0.1353, 0.0341]], "relaxed_in": "r²SCAN", "starting_structure": "a calculated one from the Alexandria database"}, "ground_state": {"method": "r²SCAN", "program": "dft", "energy_above_hull_meV_per_atom": 37, "magnetic_order": "none"}, "notes_on_the_results": {"notes": ["The direction of the lowest principal value lies along b.", "The conductivity would be 8% higher without four-phonon scattering, and unchanged in the relaxation-time approximation.", "Our own correction for the longest sound waves, which phono3py's mesh samples poorly, gives 14% of the conductivity.", "The grains' walls are taken to scatter every phonon. The conductivity in grains includes 0.13 W/(m K) of tunnelling, which was calculated again with the walls' scattering added to the modes' widths. The values by axis within one grain include tunnelling.", "By the fitted force constants, the lowest optical mode at Γ is 73 cm⁻¹, moving the atoms mostly along b, with 87% of its kinetic energy on Au and 11% on S (11% on S2); and the lowest mode of the waves that double the cell, at q = (1/2, 0, 1/2), is 50 cm⁻¹, moving the atoms mostly along b, with 58% of its kinetic energy on Au, 22% on S (11% on S2 and 11% on S1) and 19% on Cu. A mode can be low because its atoms are heavy, so these shares needn't show which atom is held most loosely.", "A separate calculation of its harmonic spectrum, by frozen waves, found no imaginary mode at its own wavevectors."]}, "run_times": {"this_property": ["Drawing of randomly displaced supercells: 2 s on 4 vCPUs (AMD EPYC).", "r²SCAN single point, 122 runs: from 12 s (36 atoms, 3×3×3 k-mesh) to 2.4 min (60 atoms, 36 k-points) on 16 vCPUs, summing to 69 min.", "phono3py and FourPhonon, phonon Boltzmann transport with three-phonon scattering and randomly sampled four-phonon processes, after a fit of force constants to given forces (12 atoms, 735 three-phonon q-points): 4.7 min on 16 vCPUs (AMD EPYC).", "Together these used 20 vCPU-hours."]}}